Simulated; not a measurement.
{"title": "Selective deposition: the packing of a layer of PhPO₃H₂ [phenylphosphonic acid] on bare Ru(0001)", "series": [{"series": "Selective deposition: a layer of PhPO₃H₂ [phenylphosphonic acid] on each surface", "what_changes": "the surface"}, {"series": "Selective deposition: a layer of each inhibitor on bare Ru(0001)", "what_changes": "the inhibitor"}], "layer": "a layer of PC₆H₆O₃ from PhPO₃H₂, held by C–Ru and O–Ru bonds", "equation": "PhPO₃H₂ → PC₆H₆O₃* + ½ H₂", "notation": "A star marks what is bound to the surface.", "method": {"slab": "The slab was cut from the bulk crystal, with 4 atomic layers. The lowest 2 are held at the bulk's places. Its pattern was then repeated in a wider cell. For this record DFT relaxed all but the 50 held atoms of the slab's 100 (Ru₁₀₀), in a periodic cell of 13.49 by 13.49 Å at 120° (1.57 nm²) that is 27.5 Å high.", "dft": "Plane-wave PAW DFT, with a cutoff of 540 eV (around which the plane waves fade out), a 2×2 mesh of k-points shifted from Γ by 0.5 and 0.5 of a step, Gaussian smearing of 0.2 eV and a dipole correction. Each gas is one molecule in a box, at the same cutoff. Structures were converged on r²SCAN+rVV10's own forces, nearly always to 0.04 eV/Å, and to 0.1 unless a doubt says otherwise, by our optimiser, in which a learned potential only chooses the next point. Each energy is then a single point with a search for lower electronic states, magnetic ones included. The values in optB88-vdW, rev-vdW-DF2 and RPBE are such single points on r²SCAN+rVV10's structures, and not those methods' own minima or saddles. RPBE has no dispersion term, so can put a state that dispersion binds, as it does a large adsorbed molecule, far too high.", "form": "Its form is the product of a first reaction on the clean face: scission of its O–H bond. Our rule on r²SCAN+rVV10's rates picked it as the likeliest to last, of the forms that were calculated. The hydrogen that it leaves on the face is taken to go as H₂, with no barrier calculated. The fragment may well go on to lose more, which this layer leaves out.", "search": "Molecules were added one at a time, from 405 starts in all, which the potential PET-MAD (PET-MAD-S 1.6, learned from r²SCAN without spin), with D3(BJ) added, relaxed and ranked. The molecules could change their sites, and evenly spaced starts were tried too. The best were also annealed from 450 K with a second learned potential. At each listed coverage DFT took a few steps from the best few of each search, and relaxed the lowest. A lower packing may exist."}, "known_errors": ["This method's transition states missed our check against measurements: r²SCAN+rVV10 put 18 of 19, mostly of small molecules on silicon and metals, lower against the gas than experiments do, and was off by 0.38 eV on average (76% of their mean size, or 3.7 decades in a rate at 250 °C), and rev-vdW-DF2 by 0.30 eV (59%). A second check judged r²SCAN+rVV10's mean errors by pass marks that we fixed beforehand. Its measurements are mostly of small molecules, and its desorptions mostly of weakly bound ones, near 200 K. The 55 free-energy barriers to desorption from metals were 22% off, mostly too high, which passes, but is no better than guessing one value for all (rev-vdW-DF2 was 30% off, mostly too low, and misses). Without Au and Ag r²SCAN+rVV10's error is 32%, which would miss. The 31 on bare oxides and graphite were 18% off, which passes (rev-vdW-DF2 was 29% off, and misses). The 20 prefactors of desorption were 1.5 decades off, mostly too high, which only just passes, but is no better than guessing one value for all. The 16 free-energy barriers to a first reaction on metals were 26% off, mostly too low, which misses (rev-vdW-DF2 was 26% off, mostly too low, and misses). The 14 free-energy barriers to a layer's decomposition on metals were 51% off, mostly too high, which misses, and is no better than guessing one value for all (rev-vdW-DF2 was 50% off, and misses). The worst was four times too high, in a perfect layer that left its fragments no free site, and 3 more layers gave no value. The 10 chances that a precursor reacts at a collision were 4.2 decades off, too high in 8, which misses, and is no better than guessing one value for all (rev-vdW-DF2 was 4.0 decades off, too high in 8, and misses). About half of those references are our estimates from the dose that saturates a face, whereas the calculation is for its best site. The 12 chances that H₂ or CH₄ reacts at a collision with a metal were 1.6 decades off, too high in 12, which passes (rev-vdW-DF2 was 1.0 decades off, too high in 10, and passes). The 43 full layers' densities were 27% off, which misses. On metals the outcome was right for 42 of 43 molecules that react on heating, and 18 of 27 that leave whole, which misses. Another 5 of its slowest cases hadn't ended. No rate was checked for a precursor of Mo, Ru or Hf, on a native oxide, or for any precursor on a layer.", "Of 30 random early layers that were searched again, twice as hard and from another seed, 28 (nine on conductors) were compared in r²SCAN+rVV10, as the other two had since been given another form. The full layer's count changed in 10 (36%), by one molecule in seven and by two in three, so its density is rough. At the same coverage the mean energy of adding moved by 0.05 eV on average (4% of its mean size), either way. The first molecule's moved by over 0.1 eV in five, and by 0.69 eV (32%) at most.", "Every molecule takes one form, that of the first on the clean face, and counts only if it lies about as close to the face as that. Later reactions, such as further bonds to the face or cross-links, are left out, as are the barriers to adding each molecule. The cell holds a whole number of molecules, so the density comes in steps of 0.63 per nm². A real layer has disorder and gaps that so small a cell can't show.", "Energies are electronic ones, extrapolated to no smearing, with no zero-point, thermal or entropy terms and no spin–orbit coupling. They hold for this slab and coverage, and the slab's size wasn't varied for this case.", "These are calculated steps on ideal slabs, and no forecast of whether or where a film grows, even where the methods agree. A rule that we built on such steps called 22 of 50 published cases of selective deposition rightly (44%), where always saying “no selectivity” gets 25."], "coverages": {"about": "An energy of adding is the equation's, for each molecule that was added since the row before, and is negative where that is favourable. Heights are those of each molecule's top atom above the clean face's four highest heavy atoms. The hidden share and the widest opening (a circle's diameter) are of the molecules' van der Waals spheres, seen from straight above. The spacing is the mean distance to the nearest molecule's foot. Charges are Bader's, for each molecule's largest fragment. All but the energies are r²SCAN+rVV10's.", "in_order": [{"molecules": 0, "per_nm2": 0.0, "dipole_e_Å": 0.04, "work_function_eV": 5.14}, {"molecules": 1, "per_nm2": 0.6, "energy_of_adding_eV": {"r²SCAN+rVV10": -4.53, "rev-vdW-DF2": -3.95, "optB88-vdW": -3.72, "RPBE": -1.42}, "bonds_to_the_face": {"O–Ru": {"for_each_molecule": 2.0, "mean_Å": 2.11}, "C–Ru": {"for_each_molecule": 3.0, "mean_Å": 2.14}}, "heights_Å": [4.6], "spacing_Å": 13.5, "hidden_share": 0.3, "widest_opening_Å": 7.9, "charge_e": -1.09, "dipole_e_Å": 0.67, "work_function_eV": 4.39}, {"molecules": 2, "per_nm2": 1.3, "bonds_to_the_face": {"O–Ru": {"for_each_molecule": 2.0, "mean_Å": 2.13}, "C–Ru": {"for_each_molecule": 5.0, "mean_Å": 2.3}}, "heights_Å": [4.5, 4.6], "spacing_Å": 6.8, "hidden_share": 0.59, "widest_opening_Å": 6.7, "charge_e": -1.14, "dipole_e_Å": 1.03, "work_function_eV": 3.94}, {"molecules": 3, "per_nm2": 1.9, "is": "the full layer", "bonds_to_the_face": {"O–Ru": {"for_each_molecule": 2.0, "mean_Å": 2.13}, "C–Ru": {"for_each_molecule": 4.0, "mean_Å": 2.23}}, "heights_Å": [4.5, 4.5, 4.6], "spacing_Å": 6.8, "hidden_share": 0.87, "widest_opening_Å": 1.6, "charge_e": -1.18, "dipole_e_Å": 1.27, "work_function_eV": 3.63}, {"molecules": 4, "per_nm2": 2.5, "is": "one more than the full layer", "bonds_to_the_face": {"O–Ru": {"for_each_molecule": 1.8, "mean_Å": 2.14}, "C–Ru": {"for_each_molecule": 4.5, "mean_Å": 2.31}}, "heights_Å": [4.5, 4.5, 4.5, 6.6], "spacing_Å": 5.1, "hidden_share": 0.94, "widest_opening_Å": 1.4, "charge_e": -1.0, "dipole_e_Å": 1.05, "work_function_eV": 3.88}]}, "full_layer": {"criterion": "By our own criterion the layer is full once further molecules would each gain over 2.0 eV less than the first, on average. That is, roughly and within bounds of our own, how much more weakly a molecule could bind and still be taken up and stay at 200 °C.", "molecules": 3, "per_nm2": 1.9, "count_by_each_method_among_the_listed_coverages": {"r²SCAN+rVV10": 3, "rev-vdW-DF2": 3, "optB88-vdW": 3, "RPBE": 3}}, "values": [{"quantity": "the energy of adding the first molecule", "eV": {"r²SCAN+rVV10": -4.53, "rev-vdW-DF2": -3.95, "optB88-vdW": -3.72, "RPBE": -1.42}, "agreement": "The slab's 3 methods with dispersion agree on the sign, and span 0.81 eV, or 18% of r²SCAN+rVV10's value. RPBE, without dispersion, has the same sign as r²SCAN+rVV10."}, {"quantity": "the mean energy of adding a molecule, up to the full layer", "eV": {"r²SCAN+rVV10": -4.46, "rev-vdW-DF2": -3.86, "optB88-vdW": -3.66, "RPBE": -1.11}, "agreement": "The slab's 3 methods with dispersion agree on the sign, and span 0.80 eV, or 18% of r²SCAN+rVV10's value. RPBE, without dispersion, has the same sign as r²SCAN+rVV10."}], "notes": ["On a 3×3 mesh of k-points, r²SCAN+rVV10 moves the first molecule's energy by +0.05 eV (1%).", "On a 3×3 mesh of k-points, r²SCAN+rVV10 moves the full layer's mean energy by +0.04 eV (1%)."], "structure": {"about": "The full layer as r²SCAN+rVV10 relaxed it, in Å, without the hydrogens on carbon. The vacuum lies along +z.", "cell_in_the_plane": [[13.49, 0.0], [-6.74, 11.68]], "molecules": ["O -4.00 10.06 14.47; P -2.79 9.25 14.90; O -2.71 7.82 14.40; O -2.80 9.18 16.50; C -1.32 10.13 14.42; C -0.04 9.44 14.37; C 1.20 10.17 14.50; C 1.15 11.61 14.44; C -0.09 12.32 14.47; C -1.32 11.57 14.35; H -2.89 8.26 16.79", "O 8.13 3.17 14.49; P 8.23 4.63 14.91; O 9.42 5.43 14.42; O 8.35 4.67 16.51; C 6.73 5.47 14.42; C 6.68 6.92 14.37; C 5.43 7.62 14.49; C 4.21 6.86 14.44; C 4.22 5.43 14.47; C 5.48 4.75 14.35; H 7.86 3.95 16.92", "O 1.29 5.45 14.48; P -0.02 4.80 14.90; O -1.30 5.44 14.41; O -0.04 4.88 16.50; C 0.00 3.09 14.42; C -1.24 2.32 14.36; C -1.22 0.89 14.49; C 0.05 0.21 14.44; C 1.28 0.93 14.47; C 1.25 2.36 14.35; H -0.95 4.95 16.82"], "atoms_of_the_face_that_they_are_bonded_to": "Ru 12.11 0.76 12.35; Ru 6.74 0.79 12.33; Ru 1.37 0.77 12.33; Ru 8.11 3.09 12.33; Ru 0.01 3.14 12.30; Ru 9.46 5.44 12.31; Ru 6.76 5.43 12.30; Ru 4.03 5.44 12.33; Ru 1.36 5.47 12.33; Ru -1.35 5.46 12.31; Ru 5.40 7.82 12.35; Ru -2.71 7.77 12.30; Ru 1.38 10.10 12.36; Ru -1.37 10.11 12.30; Ru -4.07 10.12 12.33"}, "run_times": ["search for a layer's packing with the learned potential PET-MAD and D3(BJ), 9 runs (116 to 244 atoms): 361 to 1,377 s each on 32 vCPUs (AMD EPYC).", "r²SCAN+rVV10 relaxation, with the learned potential PET-MAD choosing the steps, 3 runs (100 to 132 atoms): 104 to 835 s each on 16 vCPUs (AMD EPYC, Intel Xeon).", "r²SCAN+rVV10 single point, with a search for lower electronic states, 12 runs (100 to 244 atoms): 1,648 to 6,397 s each on 16 vCPUs (AMD EPYC, Intel Xeon).", "anneals by molecular dynamics, and relaxations with a learned potential, and not DFT, 9 runs (116 to 244 atoms): 118 to 183 s each on one shared H100.", "r²SCAN+rVV10 start of a relaxation, with the learned potential PET-MAD choosing the steps, 45 runs (116 to 244 atoms): 253 to 1,894 s each on 16 vCPUs (AMD EPYC, Intel Xeon).", "r²SCAN+rVV10 relaxation of a molecule in the DFT code, with the learned potential PET-MAD choosing the steps, 2 runs (2 to 17 atoms): 11 to 45 s each on 8 vCPUs (AMD EPYC, Intel Xeon).", "r²SCAN+rVV10 single point of a molecule in the DFT code, with a search for lower electronic states, 2 runs (2 to 17 atoms): 20 to 147 s each on 8 vCPUs (AMD EPYC, Intel Xeon).", "search for a layer's weakest molecule with the learned potential PET-MAD and D3(BJ) (148 atoms): 115 s on 16 vCPUs (AMD EPYC).", "rev-vdW-DF2 single point, with a search for lower electronic states, 6 runs (100 to 164 atoms): 740 to 2,542 s each on 16 vCPUs (AMD EPYC, Intel Xeon).", "optB88-vdW single point, with a search for lower electronic states, 6 runs (100 to 164 atoms): 708 to 4,556 s each on 16 vCPUs (AMD EPYC, Intel Xeon).", "RPBE single point, with a search for lower electronic states, 6 runs (100 to 164 atoms): 571 to 4,323 s each on 16 vCPUs (AMD EPYC, Intel Xeon).", "rev-vdW-DF2 single point of a molecule in the DFT code, with a search for lower electronic states, 2 runs (2 to 17 atoms): 18 to 35 s each on 8 vCPUs (AMD EPYC).", "optB88-vdW single point of a molecule in the DFT code, with a search for lower electronic states, 2 runs (2 to 17 atoms): 16 to 66 s each on 8 vCPUs (AMD EPYC, Intel Xeon).", "RPBE single point of a molecule in the DFT code, with a search for lower electronic states, 2 runs (2 to 17 atoms): 9 to 80 s each on 8 vCPUs (AMD EPYC, Intel Xeon).", "r²SCAN+rVV10 single point, with a search for lower electronic states, 3 runs (100 to 148 atoms): 1,079 to 3,143 s each on 32 vCPUs (AMD EPYC, Intel Xeon)."]}